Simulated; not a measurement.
{"formula": "Sr2ZnInN", "space_group": "P2_1/m", "property": "Bader charges", "method": {"name": "r²SCAN+rVV10, with Bader's analysis of the density", "program": "our DFT code", "known_error": "In our tests on over 100 crystals, our DFT code's and VASP's mean charges of an element differed by 0.01 e in the median, and by about 0.3 e at most, in perchlorates, where our DFT code's match a calculation with all the electrons."}, "notes": ["A Bader charge is not an oxidation state: in a salt it's usually smaller, and in an alloy it also counts how the atoms share the space.", "Our own script averages the atoms' charges, and gives any maximum of the density on a bond between two like atoms of a non-metal or metalloid to those atoms.", "Electrons between the atoms, as in an electride, count as an atom's unless the density has a maximum there."], "values": {"mean_charges_e": {"Sr": 1.38, "Zn": -0.1, "In": -0.85, "N": -1.8}, "mean_basin_volumes_Å3": {"Sr": 20.5, "Zn": 23.0, "In": 43.8, "N": 18.9}}, "structure": {"cell": {"a": 7.757, "b": 3.84, "c": 9.37, "beta": 114.77}, "sites": [["Sr", "2e", 0.186, 0.25, 0.369], ["Sr", "2e", 0.1867, 0.25, 0.9836], ["Zn", "2e", 0.5554, 0.25, 0.7333], ["In", "2e", 0.6958, 0.25, 0.2769], ["N", "2e", 0.8277, 0.25, 0.8238]], "relaxed_in": "r²SCAN+rVV10", "starting_structure": "a calculated one from the Alexandria database"}, "ground_state": {"method": "r²SCAN+rVV10", "program": "our DFT code", "energy_above_hull_meV_per_atom": 77, "magnetic_order": "none"}, "run_times": {"this_property": ["Our DFT code, r²SCAN+rVV10 single point with Bader charges (10 atoms, 378 k-points): 18 s on 16 vCPUs (AMD EPYC)."]}}